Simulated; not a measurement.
{"formula": "SrCF", "space_group": "C2/m", "property": "point defect", "of": {"defect": "interstitial H"}, "method": {"name": "HSE06 supercell at one k-point, with the atoms held where r²SCAN left them after a search in PBEsol, and corrected for its size", "program": "VASP 6.6.1, with our DFT code for the band gap and the permittivities, and pydefect 0.10.1 for the correction", "known_error": "Hydrogen's levels were 0.09 eV from measured ones on average in eight semiconductors, though in wide gaps it came out deep where a shallow state is also seen."}, "notes": ["Charges from +1 to −1 were calculated, in a supercell of 48 atoms whose images lie 9.7 Å apart. There, at one mean-value k-point, away from Γ, VASP relaxed twelve defect structures with PBEsol, and then, with r²SCAN, the best at each charge that the defect held. A relaxation stops, often at its first step in the second functional, once it is predicted to gain under 4 meV more in the first or 8 meV in the second, and that gain is counted. One that runs out of steps may have up to 50 meV left. The size correction (after Kumagai and Oba) uses a static permittivity of 7.3 to 7.4 by axis.", "Only its likeliest places were calculated, so a lower one may have been missed. Only the nearest neighbours are listed, so longer bonds may be left out.", "The remaining notes are on the crystal's structure and ground state.", "The gap in r²SCAN is typically 20 to 30% too narrow, by our tests."], "caution": "Some of these results are doubtful; see the notes after them.", "values": {"host_band_gap_eV": 5.02, "stable_charges": [1, -1], "transition_levels": [{"charges": "+1/-1", "above_valence_band_eV": 3.39, "below_conduction_band_eV": 1.62}]}, "structure": {"cell": {"a": 7.198, "b": 4.097, "c": 7.235, "beta": 95.52}, "sites": [["Sr", "4i", 0.1469, 0, 0.2676], ["C", "4i", 0.453, 0, 0.0682], ["F", "4i", 0.1775, 0, 0.613]], "relaxed_in": "r²SCAN", "starting_structure": "a calculated one from the Alexandria database"}, "ground_state": {"method": "r²SCAN", "program": "our DFT code", "energy_above_hull_meV_per_atom": 16, "magnetic_order": "none"}, "notes_on_the_results": {"notes": ["VASP then ran HSE06 on three of the defect's structures and on the perfect cell, with the atoms held. Those are the states that were stable in r²SCAN or might become so, and the hybrid hasn't tested any other charge. The valence-band top is the perfect cell's highest level, moved by r²SCAN's step from its k-point to the true top, and the gap of 5.0 eV is HSE06's by our DFT code.", "As the Fermi level rises through the gap, the defect's charge goes from +1 to −1. (+1/−1) lies 3.39 eV above the valence-band top and 1.62 eV below the conduction-band bottom. It takes more than one electron at once (negative U), and there the charge 0 lies 0.27 eV higher.", "Counting from the valence-band top, the study from r²SCAN's energies, in the same gap, has (+1/−1) at 3.29 eV.", "At a charge of +1, it has 1 C at 1.11 Å. At a charge of −1, it has 6 F at 2.67 to 2.71 Å, 6 Sr at 2.74 to 2.81 Å and 2 C at 3.19 to 3.22 Å.", "HSE06 often makes so wide a gap too narrow, by a few tenths of an eV or, in the widest, by over 2 eV, so levels may lie further from one edge or both than is given, and one just inside the true gap may be missed."]}, "run_times": {"this_property": ["Our DFT code, r²SCAN single point (6 atoms, 96 k-points): 5 s on 4 vCPUs (AMD EPYC).", "Our DFT code, HSE06 single point with band energies (6 atoms, 50 k-points, bands at 2 k-points): 14 s on 16 vCPUs (AMD EPYC).", "Our DFT code, r²SCAN single point with band energies (6 atoms, 192 k-points, bands at 4 k-points): 7 s on 4 vCPUs (AMD EPYC).", "Our DFT code, r²SCAN DFPT Γ-point phonons, permittivity and Born charges with their ground state (6 atoms, 96 k-points, further k-points of its own for the field's response): 11 s on 16 vCPUs (AMD EPYC).", "pydefect, finite-size charge corrections, 14 runs: 2 s each on 4 vCPUs, summing to 28 s.", "Its runs, timed or not, include those on the perfect crystal, and the semilocal search for the defect's structures."]}}